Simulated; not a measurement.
{"formula": "Ag4AuIn", "space_group": "Cmmm", "property": "Mössbauer parameters", "of": {"nucleus": "197Au"}, "method": {"name": "r²SCAN", "program": "dft", "known_error": "Those of linear gold(I) were 11 to 38% too small, and those of square-planar gold(III) up to 1.9 mm/s off, most of all where the measured one is near zero."}, "notes": ["Spin–orbit coupling is left out, which can move the gradients at and beside Au and In. In our tests it moved some heavy elements' by next to nothing, and Bi's in Bi₂Se₃ by over half."], "structure": {"cell": {"a": 4.11, "b": 12.815, "c": 4.107}, "sites": [["Ag", "4i", 0, 0.3296, 0], ["Ag", "4j", 0, 0.1687, 0.5], ["Au", "2a", 0, 0, 0], ["In", "2c", 0.5, 0, 0.5]], "relaxed_in": "r²SCAN", "starting_structure": "a calculated one from the Alexandria database"}, "values": {"sites": {"Au": {"isomer_shift_mm_per_s": null, "quadrupole_splitting_mm_per_s": -0.84, "Vzz_1e21_V_per_m2": -7.91, "asymmetry": 0.06, "Vzz_axis": "along b"}}}, "ground_state": {"method": "r²SCAN", "program": "dft", "energy_above_hull_meV_per_atom": 16, "magnetic_order": "none"}, "notes_on_the_results": {"notes": ["The parameters are for atoms at rest. Velocities are for the γ ray of 77.3 keV. The splitting has the sign of eQVzz, for the ground level's tabulated quadrupole moment Q of +547 mb (Stone, IAEA, INDC(NDS)-0833, 2021).", "At Au the isomer shift comes out as +2.18 mm/s.", "By Löwdin's projections in the DFT code, Au's d orbitals hold 9.73 electrons, and dxy + dx²−y² − (dxz + dyz)/2 − dz² is −0.06, with z along the axis of Vzz. These counts move charge from anions to cations, so they compare only between sites with like neighbours, and to about 0.03 electron. A positive imbalance makes Vzz more positive, but uneven p orbitals, which aren't counted, often outweigh it.", "The isomer shift is against a source in Pt, from the density at the nucleus by a straight line that is fitted to the measured shifts of 12 sites. It misses those by nearly a fifth of their range, so the shift isn't given as a value."]}, "run_times": {"this_property": ["r²SCAN single point with electric field gradients (6 atoms, 3,900 k-points): 2.6 min on 4 vCPUs (Intel Xeon).", "r²SCAN single point with electric field gradients on a coarser k-mesh as a check (6 atoms, 1,728 k-points): 26 s on 4 vCPUs (Intel Xeon).", "r²SCAN single point (6 atoms, 768 k-points): 34 s on 4 vCPUs (Intel Xeon).", "Together these used 14 vCPU-minutes."]}}